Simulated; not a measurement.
{"formula": "Ag6ZnSb", "space_group": "P4/mmm", "property": "Mössbauer parameters", "of": {"nucleus": "121Sb"}, "method": {"name": "r²SCAN", "program": "dft", "known_error": "In our tests its isomer shifts missed 16 measured ones by 0.5 mm/s on average, and its quadrupole couplings missed 83 measured ones of various elements, three of them Sb's, by 10% in the median."}, "notes": ["The parameters are for atoms at rest. Velocities are for the γ ray of 37.13 keV. The coupling is eQVzz, for the ground level's tabulated quadrupole moment Q of −543 mb (Stone, IAEA, INDC(NDS)-0833, 2021).", "The isomer shift is against InSb, from the density at the nucleus by a straight line that is fitted to the measured shifts of 16 sites. In our tests that line put InSb itself at +0.47 mm/s, and not at zero. How well it ranks similar crystals hasn't been tested.", "Spin–orbit coupling is left out, which can move the gradients at and beside Sb. In our tests it moved some heavy elements' by next to nothing, and Bi's in Bi₂Se₃ by over half."], "values": {"sites": {"Sb": {"isomer_shift_mm_per_s": -1.34, "quadrupole_coupling_mm_per_s": 3.92, "Vzz_1e21_V_per_m2": -8.95, "asymmetry": 0, "Vzz_axis": "along c"}}}, "structure": {"cell": {"a": 5.859, "c": 4.184}, "sites": [["Ag", "2e", 0, 0.5, 0.5], ["Ag", "4j", 0.2397, 0.2397, 0], ["Zn", "1b", 0, 0, 0.5], ["Sb", "1d", 0.5, 0.5, 0.5]], "relaxed_in": "r²SCAN", "starting_structure": "a calculated one from the Alexandria database"}, "ground_state": {"method": "r²SCAN", "program": "dft", "energy_above_hull_meV_per_atom": 70, "magnetic_order": "none"}, "notes_on_the_results": {"notes": ["By Löwdin's projections, Sb's valence shell holds 1.83 s and 3.97 p electrons, of which the p orbital along the axis of Vzz holds 1.39 electrons, and the two across it 1.29 each on average. These counts move charge from anions to cations, so they compare only between sites with like neighbours, and to about 0.03 electron. In our tests an imbalance of under 0.2 electron followed the gradient poorly. In a few test crystals an s electron was worth about −19 mm/s of shift, and a p electron +1."]}, "run_times": {"this_property": ["r²SCAN single point with electric field gradients (8 atoms, 2,816 k-points): 22 s on 16 vCPUs (Intel Xeon).", "r²SCAN single point with electric field gradients (8 atoms, 1,296 k-points): 63 s on 4 vCPUs (Intel Xeon).", "r²SCAN single point (8 atoms, 588 k-points): 36 s on 4 vCPUs (Intel Xeon).", "Together these used 12 vCPU-minutes."]}}